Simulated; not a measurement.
{"material": "amorphous Lu₂O₃ on Ga₂AsSb", "family": "amorphous insulators on silicon, germanium and other cubic channels", "design": {"channel": "Ga2AsSb", "host": "Lu", "guest": null, "share": 0.5, "nitrogen": 0}, "what": "one periodic stack of amorphous Lu₂O₃ and Ga₂AsSb(001), with two interfaces", "formula": "Ga48Lu56As20O96Sb20", "method": "A stack is periodic, with two abrupt interfaces on Ga₂AsSb(001), and has no native oxide, interlayer, hydrogen or fixed charge. Both of the channel's faces end in Ga. The insulator has just enough extra anions to take the electrons of the faces' cut bonds. The channel is an unstrained, ordered cell of eight atoms, and not a random alloy. The insulator was melted and quenched between the faces by the learned potential PET-MAD, with every mass set to 25 u, under restraints that keep the channel whole, its back bonds free of anions, the anions apart and the film unpolarised. Then r²SCAN relaxed it for up to about eight steps at one k-point, with the channel's inner planes held, and lined up the two sides by the potentials at their atoms. The insulator's edges are medians over 6 cells of the glass alone, which PET-MAD quenched and r²SCAN relaxed. They are from PBE0 with 1/ε∞ of exact exchange, in one snapshot of PET-MAD's zero-point and 300 K vibrations. The channel's edges are HSE06's at r²SCAN's lattice, with the valence edge raised as spin–orbit coupling raises r²SCAN's. The code is our DFT code, but for the channel's lattice and spin–orbit shift and the glass's ε∞, which are VASP's.", "check_against_measurements": {"summary": "This method failed its check, against internal photoemission from one group on 12 channels and photoemission from seven groups on silicon. Between channels, a change in the insulator's conduction edge over the channel's valence edge was 0.68 eV off (root mean square), where 0.5 was allowed and predicting no change gives 0.70. A change of insulator was 0.69 eV off for electrons, against 0.64, and 0.87 for holes, against 0.92. Without silica, both were about twice as far off as predicting no change. Against internal photoemission, the conduction edges of insulators other than silica lay 0.5 eV too low on silicon, on average, and 0.5 eV too high on germanium. Barriers for holes were 0.7 eV too high on average, and Al₂O₃'s and HfO₂'s on silicon 0.9 to 2.3 eV too high. Nine of the alloy channels weren't compared, SiGe among them. The channel's gap, which the barrier for electrons subtracts, is unchecked, as are the density, the permittivity and the bonds.", "properties": {}}, "caveats": ["The potential feels no long-range field, and it sets where the ions near the interface end up, and so the interface's dipole. Melting eight pairs again in r²SCAN moved their mean barriers by up to 0.7 eV, and the standard errors leave that out.", "A stack has a gap if r²SCAN gives it over 0.3 eV at its one k-point. The others are averaged in, and the mean is unsound if they are the majority.", "By our own rule, a cell is partly crystallised if its cations' strongest Bragg peak is over half a perfect crystal's. Glassy ones have 0.15 to 0.4 of it, and some lie between.", "The hybrid's gaps of these glasses can miss those of real films by about 2 eV either way. Silica's is 9.9 eV against a measured 8.9 (Afanas'ev and Stesmans, 2000)."], "this_stack": {"electron_barrier_ev": 2.377, "hole_barrier_ev": 2.712, "r2scan_gap_at_one_k_point_ev": 1.319}, "mean_of_all_stacks": {"electron_barrier_ev": 2.14, "hole_barrier_ev": 2.95, "percent_with_a_gap": 90.0}, "partly_crystallised": false, "strongest_bragg_peak_of_the_cations": 0.246, "mean_atom_of_the_channel_faces": {"bonds_to_insulator_anions": 1.938, "bonds_to_insulator_cations": 0.0, "bonds_along_the_face": 0.0, "share_with_under_four_bonds": 0.062}, "largest_force_left_ev_angstrom": 0.062, "quench_ps": 14.1, "structure_from_learned_potential": {"lattice_angstrom": [[11.814, 0.0, 0.0], [0.0, 11.814, 0.0], [0.0, 0.0, 32.397]], "sites_fractional": [["Ga", 0.0128, 0.9968, 0.4522], ["Ga", 0.1883, 0.2253, 0.4572], ["Ga", 0.0396, 0.5074, 0.4679], ["Ga", 0.2152, 0.7485, 0.4527], ["Ga", 0.5045, 0.9848, 0.4508], ["Ga", 0.715, 0.183, 0.4631], ["Ga", 0.5397, 0.5279, 0.4419], ["Ga", 0.7138, 0.7543, 0.4519], ["As", 0.1124, 0.3737, 0.412], ["Sb", 0.362, 0.1252, 0.4153], ["As", 0.1185, 0.8734, 0.4054], ["Sb", 0.3669, 0.6285, 0.4108], ["As", 0.6327, 0.3599, 0.4153], ["Sb", 0.8659, 0.115, 0.4102], ["As", 0.6173, 0.874, 0.4022], ["Sb", 0.8794, 0.6234, 0.421], ["Ga", 0.0016, 0.2482, 0.3654], ["Ga", 0.2419, 0.0015, 0.3642], ["Ga", 0.999, 0.7402, 0.3654], ["Ga", 0.2383, 0.4957, 0.3655], ["Ga", 0.5046, 0.2486, 0.3675], ["Ga", 0.7383, 0.998, 0.3614], ["Ga", 0.5025, 0.7432, 0.3619], ["Ga", 0.7476, 0.5002, 0.369], ["As", 0.125, 0.125, 0.3191], ["Sb", 0.375, 0.375, 0.3191], ["As", 0.125, 0.625, 0.3191], ["Sb", 0.375, 0.875, 0.3191], ["As", 0.625, 0.125, 0.3191], ["Sb", 0.875, 0.375, 0.3191], ["As", 0.625, 0.625, 0.3191], ["Sb", 0.875, 0.875, 0.3191], ["Ga", 0.0087, 0.0, 0.2735], ["Ga", 0.2413, 0.25, 0.2735], ["Ga", 0.0087, 0.5, 0.2735], ["Ga", 0.2413, 0.75, 0.2735], ["Ga", 0.5087, 0.0, 0.2735], ["Ga", 0.7413, 0.25, 0.2735], ["Ga", 0.5087, 0.5, 0.2735], ["Ga", 0.7413, 0.75, 0.2735], ["As", 0.125, 0.375, 0.2279], ["Sb", 0.375, 0.125, 0.2279], ["As", 0.125, 0.875, 0.2279], ["Sb", 0.375, 0.625, 0.2279], ["As", 0.625, 0.375, 0.2279], ["Sb", 0.875, 0.125, 0.2279], ["As", 0.625, 0.875, 0.2279], ["Sb", 0.875, 0.625, 0.2279], ["Ga", 0.0087, 0.25, 0.1823], ["Ga", 0.2413, 0.0, 0.1823], ["Ga", 0.0087, 0.75, 0.1823], ["Ga", 0.2413, 0.5, 0.1823], ["Ga", 0.5087, 0.25, 0.1823], ["Ga", 0.7413, 0.0, 0.1823], ["Ga", 0.5087, 0.75, 0.1823], ["Ga", 0.7413, 0.5, 0.1823], ["As", 0.125, 0.125, 0.1367], ["Sb", 0.375, 0.375, 0.1367], ["As", 0.125, 0.625, 0.1367], ["Sb", 0.375, 0.875, 0.1367], ["As", 0.625, 0.125, 0.1367], ["Sb", 0.875, 0.375, 0.1367], ["As", 0.625, 0.625, 0.1367], ["Sb", 0.875, 0.875, 0.1367], ["Ga", 0.0041, 0.0051, 0.0933], ["Ga", 0.2504, 0.2468, 0.0876], ["Ga", 0.006, 0.4988, 0.0893], ["Ga", 0.245, 0.746, 0.0934], ["Ga", 0.5021, 0.0096, 0.0906], ["Ga", 0.7449, 0.2494, 0.089], ["Ga", 0.5106, 0.4983, 0.0896], ["Ga", 0.7447, 0.747, 0.0929], ["As", 0.128, 0.376, 0.0419], ["Sb", 0.3848, 0.13, 0.0363], ["As", 0.1282, 0.8798, 0.0558], ["Sb", 0.3724, 0.6227, 0.0436], ["As", 0.6341, 0.3796, 0.0428], ["Sb", 0.8783, 0.1221, 0.0411], ["As", 0.6276, 0.8777, 0.0514], ["Sb", 0.8676, 0.6239, 0.0433], ["Ga", 0.0442, 0.2284, 0.9969], ["Ga", 0.2245, 0.9973, 0.0044], ["Ga", 0.0222, 0.7509, 0.0124], ["Ga", 0.2143, 0.521, 0.9955], ["Ga", 0.547, 0.2446, 0.992], ["Ga", 0.7158, 0.0018, 0.0001], ["Ga", 0.517, 0.7561, 0.0068], ["Ga", 0.724, 0.5256, 0.9924], ["Lu", 0.9083, 0.8602, 0.9137], ["Lu", 0.6852, 0.3615, 0.9017], ["O", 0.2755, 0.7772, 0.5877], ["O", 0.2716, 0.2625, 0.9123], ["O", 0.7659, 0.4963, 0.9396], ["O", 0.0891, 0.5102, 0.7005], ["O", 0.7703, 0.2077, 0.5137], ["Lu", 0.3727, 0.9189, 0.9162], ["Lu", 0.4762, 0.2606, 0.6208], ["O", 0.1482, 0.6188, 0.4763], ["O", 0.7627, 0.9548, 0.946], ["O", 0.5526, 0.9164, 0.7521], ["Lu", 0.8072, 0.9534, 0.6309], ["O", 0.8186, 0.4987, 0.7384], ["O", 0.2396, 0.2853, 0.5061], ["Lu", 0.4347, 0.5189, 0.6843], ["Lu", 0.1317, 0.1405, 0.9101], ["O", 0.4931, 0.6389, 0.7912], ["O", 0.7436, 0.7192, 0.7523], ["Lu", 0.1495, 0.3519, 0.56], ["Lu", 0.7013, 0.4857, 0.6331], ["Lu", 0.1657, 0.6875, 0.7232], ["O", 0.9646, 0.031, 0.9024], ["O", 0.64, 0.2066, 0.6051], ["O", 0.7374, 0.9381, 0.5749], ["Lu", 0.0345, 0.1035, 0.6556], ["Lu", 0.5879, 0.7388, 0.6359], ["O", 0.9605, 0.9282, 0.5907], ["O", 0.4335, 0.0621, 0.5555], ["O", 0.4925, 0.8143, 0.6854], ["O", 0.2949, 0.572, 0.8464], ["Lu", 0.86, 0.1288, 0.9371], ["Lu", 0.1542, 0.5475, 0.6334], ["Lu", 0.2287, 0.6496, 0.5381], ["O", 0.6164, 0.0439, 0.8417], ["O", 0.0263, 0.4543, 0.5208], ["O", 0.2085, 0.1653, 0.673], ["O", 0.0963, 0.1121, 0.4796], ["Lu", 0.6858, 0.197, 0.8239], ["O", 0.3906, 0.9806, 0.6413], ["Lu", 0.7142, 0.8861, 0.729], ["O", 0.8078, 0.6726, 0.5438], ["Lu", 0.1081, 0.8293, 0.6054], ["O", 0.0171, 0.026, 0.7113], ["O", 0.7353, 0.1857, 0.8977], ["Lu", 0.6206, 0.7331, 0.9194], ["Lu", 0.4925, 0.0063, 0.6931], ["O", 0.0391, 0.4306, 0.6062], ["O", 0.5888, 0.098, 0.4805], ["O", 0.2466, 0.8076, 0.5026], ["O", 0.502, 0.4354, 0.742], ["O", 0.5699, 0.3063, 0.8568], ["O", 0.3736, 0.0768, 0.7383], ["Lu", 0.6801, 0.3038, 0.5536], ["Lu", 0.2185, 0.4156, 0.8832], ["O", 0.4784, 0.8948, 0.4956], ["O", 0.2527, 0.4987, 0.5761], ["Lu", 0.2033, 0.015, 0.7184], ["Lu", 0.0452, 0.0546, 0.5432], ["O", 0.8407, 0.9365, 0.7716], ["O", 0.0562, 0.4884, 0.8692], ["O", 0.5326, 0.8299, 0.5761], ["Lu", 0.9565, 0.3297, 0.8366], ["O", 0.1256, 0.647, 0.9864], ["O", 0.7873, 0.732, 0.8948], ["O", 0.7826, 0.3463, 0.6646], ["O", 0.1939, 0.9853, 0.5642], ["O", 0.4218, 0.6312, 0.5339], ["O", 0.2169, 0.9956, 0.8876], ["O", 0.812, 0.4211, 0.8597], ["O", 0.5261, 0.8454, 0.8811], ["Lu", 0.9992, 0.5271, 0.7633], ["O", 0.2751, 0.7726, 0.8855], ["O", 0.611, 0.5993, 0.5901], ["Lu", 0.1739, 0.3401, 0.6967], ["Lu", 0.1575, 0.7643, 0.9365], ["Lu", 0.8347, 0.6532, 0.6939], ["O", 0.5228, 0.4216, 0.6357], ["Lu", 0.216, 0.2247, 0.8024], ["O", 0.8096, 0.1782, 0.7285], ["O", 0.5168, 0.1956, 0.681], ["O", 0.5129, 0.6025, 0.8981], ["O", 0.3213, 0.3532, 0.8326], ["Lu", 0.3544, 0.8899, 0.5448], ["O", 0.007, 0.279, 0.6766], ["O", 0.108, 0.2505, 0.8549], ["O", 0.5963, 0.6253, 0.9802], ["O", 0.7993, 0.4075, 0.5808], ["O", 0.0878, 0.8165, 0.809], ["O", 0.8547, 0.5828, 0.635], ["O", 0.5092, 0.837, 0.9595], ["Lu", 0.3395, 0.4994, 0.7861], ["Lu", 0.1284, 0.6565, 0.8415], ["O", 0.634, 0.5922, 0.6865], ["O", 0.5676, 0.1744, 0.7752], ["O", 0.703, 0.841, 0.5002], ["Lu", 0.9189, 0.779, 0.7864], ["O", 0.963, 0.9357, 0.5008], ["O", 0.6218, 0.631, 0.4706], ["O", 0.5028, 0.3462, 0.5515], ["Lu", 0.437, 0.5207, 0.584], ["O", 0.0047, 0.8374, 0.9661], ["Lu", 0.8895, 0.5776, 0.8824], ["O", 0.1349, 0.066, 0.7818], ["Lu", 0.9346, 0.0846, 0.7664], ["O", 0.1621, 0.7162, 0.6577], ["Lu", 0.5967, 0.6978, 0.5342], ["O", 0.1644, 0.58, 0.7802], ["O", 0.0698, 0.6655, 0.5774], ["O", 0.761, 0.8029, 0.6668], ["O", 0.2813, 0.5018, 0.9439], ["O", 0.9795, 0.7004, 0.7327], ["O", 0.6432, 0.1265, 0.9756], ["O", 0.3414, 0.1138, 0.8272], ["O", 0.2871, 0.4342, 0.6604], ["O", 0.1371, 0.1087, 0.9798], ["O", 0.4205, 0.645, 0.6362], ["Lu", 0.3292, 0.8047, 0.6526], ["Lu", 0.6195, 0.0273, 0.9052], ["Lu", 0.3928, 0.2193, 0.5287], ["Lu", 0.8826, 0.3335, 0.7197], ["O", 0.865, 0.1899, 0.8151], ["Lu", 0.4514, 0.2549, 0.7388], ["Lu", 0.4127, 0.2238, 0.8748], ["O", 0.9892, 0.2503, 0.9442], ["O", 0.025, 0.723, 0.8933], ["O", 0.0098, 0.3473, 0.7721], ["O", 0.2695, 0.8435, 0.7201], ["Lu", 0.4804, 0.0224, 0.7985], ["Lu", 0.6422, 0.5622, 0.7537], ["Lu", 0.8512, 0.8412, 0.5385], ["Lu", 0.4606, 0.5131, 0.9493], ["Lu", 0.916, 0.304, 0.618], ["O", 0.6724, 0.0043, 0.6772], ["O", 0.5338, 0.349, 0.9477], ["Lu", 0.2681, 0.0804, 0.6143], ["O", 0.9379, 0.6204, 0.8176], ["O", 0.3136, 0.2447, 0.5871], ["O", 0.2793, 0.3269, 0.7504], ["Lu", 0.9206, 0.5561, 0.5705], ["O", 0.3678, 0.8594, 0.8068], ["O", 0.262, 0.8885, 0.9668], ["O", 0.0523, 0.1962, 0.586], ["Lu", 0.2118, 0.9427, 0.826], ["Lu", 0.4264, 0.7772, 0.7502], ["O", 0.3399, 0.6212, 0.7273], ["Lu", 0.4211, 0.7074, 0.8512], ["O", 0.8584, 0.1259, 0.6368], ["Lu", 0.7065, 0.1805, 0.6716], ["Lu", 0.5967, 0.979, 0.5383], ["O", 0.4564, 0.079, 0.9133], ["O", 0.1595, 0.959, 0.6488]]}, "structure_after_r2scan": {"lattice_angstrom": [[11.814, 0.0, 0.0], [0.0, 11.814, 0.0], [0.0, 0.0, 32.397]], "sites_fractional": [["Ga", 0.0159, 0.9994, 0.4511], ["Ga", 0.1927, 0.2275, 0.457], ["Ga", 0.0441, 0.5093, 0.4682], ["Ga", 0.2188, 0.7512, 0.4527], ["Ga", 0.5062, 0.9857, 0.4493], ["Ga", 0.7167, 0.1874, 0.4616], ["Ga", 0.5388, 0.5287, 0.4432], ["Ga", 0.717, 0.756, 0.4509], ["As", 0.114, 0.3747, 0.4117], ["Sb", 0.3623, 0.1249, 0.4148], ["As", 0.1204, 0.8739, 0.405], ["Sb", 0.3678, 0.6292, 0.4109], ["As", 0.6329, 0.3623, 0.4149], ["Sb", 0.8674, 0.1157, 0.4097], ["As", 0.6186, 0.8737, 0.401], ["Sb", 0.8823, 0.625, 0.4213], ["Ga", 0.0025, 0.249, 0.3654], ["Ga", 0.2418, 0.0016, 0.3639], ["Ga", 0.0003, 0.7409, 0.3654], ["Ga", 0.2389, 0.4959, 0.3657], ["Ga", 0.5044, 0.2488, 0.3676], ["Ga", 0.7396, 0.9989, 0.3612], ["Ga", 0.5023, 0.7426, 0.3617], ["Ga", 0.7497, 0.5025, 0.3692], ["As", 0.125, 0.125, 0.3191], ["Sb", 0.375, 0.375, 0.3191], ["As", 0.125, 0.625, 0.3191], ["Sb", 0.375, 0.875, 0.3191], ["As", 0.625, 0.125, 0.3191], ["Sb", 0.875, 0.375, 0.3191], ["As", 0.625, 0.625, 0.3191], ["Sb", 0.875, 0.875, 0.3191], ["Ga", 0.0087, 0.0, 0.2735], ["Ga", 0.2413, 0.25, 0.2735], ["Ga", 0.0087, 0.5, 0.2735], ["Ga", 0.2413, 0.75, 0.2735], ["Ga", 0.5087, 0.0, 0.2735], ["Ga", 0.7413, 0.25, 0.2735], ["Ga", 0.5087, 0.5, 0.2735], ["Ga", 0.7413, 0.75, 0.2735], ["As", 0.125, 0.375, 0.2279], ["Sb", 0.375, 0.125, 0.2279], ["As", 0.125, 0.875, 0.2279], ["Sb", 0.375, 0.625, 0.2279], ["As", 0.625, 0.375, 0.2279], ["Sb", 0.875, 0.125, 0.2279], ["As", 0.625, 0.875, 0.2279], ["Sb", 0.875, 0.625, 0.2279], ["Ga", 0.0087, 0.25, 0.1823], ["Ga", 0.2413, 0.0, 0.1823], ["Ga", 0.0087, 0.75, 0.1823], ["Ga", 0.2413, 0.5, 0.1823], ["Ga", 0.5087, 0.25, 0.1823], ["Ga", 0.7413, 0.0, 0.1823], ["Ga", 0.5087, 0.75, 0.1823], ["Ga", 0.7413, 0.5, 0.1823], ["As", 0.125, 0.125, 0.1367], ["Sb", 0.375, 0.375, 0.1367], ["As", 0.125, 0.625, 0.1367], ["Sb", 0.375, 0.875, 0.1367], ["As", 0.625, 0.125, 0.1367], ["Sb", 0.875, 0.375, 0.1367], ["As", 0.625, 0.625, 0.1367], ["Sb", 0.875, 0.875, 0.1367], ["Ga", 0.004, 0.0056, 0.0936], ["Ga", 0.252, 0.2459, 0.0875], ["Ga", 0.0078, 0.4968, 0.089], ["Ga", 0.2451, 0.7455, 0.0941], ["Ga", 0.5035, 0.0093, 0.0907], ["Ga", 0.7457, 0.2492, 0.0887], ["Ga", 0.5124, 0.4968, 0.0895], ["Ga", 0.7453, 0.7464, 0.0931], ["As", 0.1311, 0.3749, 0.0422], ["Sb", 0.386, 0.1283, 0.0362], ["As", 0.1294, 0.8799, 0.0569], ["Sb", 0.3744, 0.6246, 0.0446], ["As", 0.6348, 0.3793, 0.0425], ["Sb", 0.8793, 0.121, 0.0413], ["As", 0.6299, 0.8787, 0.0519], ["Sb", 0.8685, 0.6235, 0.0436], ["Ga", 0.0457, 0.2265, 0.9983], ["Ga", 0.2255, 0.9941, 0.0047], ["Ga", 0.024, 0.7511, 0.0139], ["Ga", 0.2199, 0.5212, 0.9968], ["Ga", 0.5477, 0.2428, 0.9913], ["Ga", 0.7175, 0.0018, 0.0001], ["Ga", 0.5174, 0.7588, 0.0077], ["Ga", 0.7235, 0.5273, 0.993], ["Lu", 0.9176, 0.8606, 0.9148], ["Lu", 0.6915, 0.3628, 0.903], ["O", 0.2811, 0.7814, 0.5869], ["O", 0.2787, 0.2698, 0.914], ["O", 0.7652, 0.5028, 0.9399], ["O", 0.0922, 0.5167, 0.7007], ["O", 0.7736, 0.2074, 0.5124], ["Lu", 0.377, 0.9214, 0.9173], ["Lu", 0.4837, 0.262, 0.6202], ["O", 0.1514, 0.6214, 0.4762], ["O", 0.7693, 0.9547, 0.9469], ["O", 0.5583, 0.9231, 0.7511], ["Lu", 0.8125, 0.9558, 0.6289], ["O", 0.824, 0.5044, 0.7387], ["O", 0.2445, 0.2889, 0.5053], ["Lu", 0.4387, 0.5234, 0.684], ["Lu", 0.1389, 0.1466, 0.9115], ["O", 0.4977, 0.6451, 0.7909], ["O", 0.7477, 0.7246, 0.751], ["Lu", 0.1574, 0.3535, 0.5605], ["Lu", 0.7065, 0.4885, 0.6326], ["Lu", 0.1712, 0.6943, 0.7231], ["O", 0.972, 0.031, 0.9027], ["O", 0.6488, 0.2113, 0.6048], ["O", 0.7418, 0.9422, 0.573], ["Lu", 0.0385, 0.1083, 0.6576], ["Lu", 0.594, 0.7419, 0.6351], ["O", 0.9646, 0.9287, 0.5882], ["O", 0.4417, 0.0676, 0.5539], ["O", 0.4989, 0.8185, 0.6845], ["O", 0.3021, 0.5774, 0.8467], ["Lu", 0.8656, 0.1278, 0.9372], ["Lu", 0.1574, 0.5511, 0.6339], ["Lu", 0.2336, 0.6519, 0.5382], ["O", 0.6208, 0.0492, 0.8417], ["O", 0.0331, 0.4554, 0.5209], ["O", 0.214, 0.1713, 0.6739], ["O", 0.0996, 0.1146, 0.4784], ["Lu", 0.6921, 0.2023, 0.8247], ["O", 0.3923, 0.9857, 0.6406], ["Lu", 0.7202, 0.8907, 0.728], ["O", 0.8153, 0.6737, 0.5419], ["Lu", 0.1133, 0.833, 0.605], ["O", 0.0246, 0.0314, 0.713], ["O", 0.7413, 0.1876, 0.898], ["Lu", 0.6276, 0.7356, 0.9208], ["Lu", 0.4973, 0.0104, 0.692], ["O", 0.0453, 0.4326, 0.606], ["O", 0.5926, 0.0995, 0.4776], ["O", 0.2504, 0.8105, 0.5024], ["O", 0.507, 0.4421, 0.7412], ["O", 0.5761, 0.3111, 0.858], ["O", 0.381, 0.0835, 0.7382], ["Lu", 0.6866, 0.3057, 0.5527], ["Lu", 0.2247, 0.4211, 0.8832], ["O", 0.4814, 0.8966, 0.4941], ["O", 0.2591, 0.5014, 0.5765], ["Lu", 0.211, 0.0211, 0.7192], ["Lu", 0.0494, 0.0567, 0.543], ["O", 0.8447, 0.9414, 0.7715], ["O", 0.0623, 0.4932, 0.8685], ["O", 0.5364, 0.8337, 0.5744], ["Lu", 0.9636, 0.3336, 0.837], ["O", 0.1254, 0.6434, 0.9894], ["O", 0.794, 0.7355, 0.8955], ["O", 0.7878, 0.3501, 0.6647], ["O", 0.1998, 0.9896, 0.5636], ["O", 0.4271, 0.63, 0.532], ["O", 0.2266, 0.0048, 0.8889], ["O", 0.8185, 0.4229, 0.8607], ["O", 0.5329, 0.8496, 0.8826], ["Lu", 0.0049, 0.5331, 0.764], ["O", 0.2783, 0.7787, 0.8848], ["O", 0.6167, 0.6028, 0.589], ["Lu", 0.1787, 0.3463, 0.6982], ["Lu", 0.1657, 0.7554, 0.9385], ["Lu", 0.843, 0.6572, 0.6933], ["O", 0.5278, 0.424, 0.6353], ["Lu", 0.2228, 0.2299, 0.8032], ["O", 0.8162, 0.1812, 0.7288], ["O", 0.5247, 0.1994, 0.6806], ["O", 0.5181, 0.6075, 0.8985], ["O", 0.3283, 0.3579, 0.8334], ["Lu", 0.3593, 0.8955, 0.5444], ["O", 0.0125, 0.2848, 0.6773], ["O", 0.1153, 0.2561, 0.8561], ["O", 0.5966, 0.6277, 0.9813], ["O", 0.8061, 0.4094, 0.5802], ["O", 0.0927, 0.823, 0.8101], ["O", 0.8607, 0.5855, 0.6342], ["O", 0.515, 0.8412, 0.9607], ["Lu", 0.3451, 0.5049, 0.7861], ["Lu", 0.1364, 0.6634, 0.842], ["O", 0.6415, 0.597, 0.6852], ["O", 0.5721, 0.1841, 0.7761], ["O", 0.7062, 0.8437, 0.4986], ["Lu", 0.9244, 0.7854, 0.7871], ["O", 0.968, 0.9377, 0.4995], ["O", 0.6259, 0.6322, 0.4694], ["O", 0.5098, 0.3503, 0.5506], ["Lu", 0.4431, 0.5217, 0.5831], ["O", 0.0145, 0.8366, 0.967], ["Lu", 0.8956, 0.5816, 0.8822], ["O", 0.1426, 0.0705, 0.7827], ["Lu", 0.9403, 0.0881, 0.7675], ["O", 0.1676, 0.7214, 0.6576], ["Lu", 0.5987, 0.7006, 0.5332], ["O", 0.1708, 0.5869, 0.7805], ["O", 0.0765, 0.6667, 0.5779], ["O", 0.7691, 0.8064, 0.6657], ["O", 0.2838, 0.5147, 0.9439], ["O", 0.9852, 0.708, 0.7332], ["O", 0.6467, 0.1271, 0.9756], ["O", 0.3479, 0.1184, 0.8276], ["O", 0.2907, 0.4389, 0.6613], ["O", 0.1406, 0.1085, 0.9808], ["O", 0.4275, 0.6485, 0.6355], ["Lu", 0.3356, 0.8076, 0.6517], ["Lu", 0.6246, 0.0254, 0.905], ["Lu", 0.3992, 0.224, 0.5277], ["Lu", 0.8876, 0.3378, 0.7202], ["O", 0.8717, 0.194, 0.816], ["Lu", 0.458, 0.2608, 0.7382], ["Lu", 0.4191, 0.2272, 0.8761], ["O", 0.9939, 0.2508, 0.9453], ["O", 0.0321, 0.7214, 0.8949], ["O", 0.016, 0.3531, 0.7723], ["O", 0.2763, 0.8497, 0.7196], ["Lu", 0.4862, 0.0288, 0.7981], ["Lu", 0.6485, 0.5683, 0.7523], ["Lu", 0.856, 0.8429, 0.5368], ["Lu", 0.4654, 0.5163, 0.9493], ["Lu", 0.9222, 0.307, 0.618], ["O", 0.677, 0.0072, 0.6756], ["O", 0.5375, 0.3506, 0.9479], ["Lu", 0.269, 0.0867, 0.6144], ["O", 0.941, 0.6273, 0.8182], ["O", 0.3188, 0.2494, 0.5864], ["O", 0.2858, 0.3338, 0.7513], ["Lu", 0.9273, 0.5585, 0.5699], ["O", 0.3748, 0.8654, 0.807], ["O", 0.2662, 0.8849, 0.9677], ["O", 0.0599, 0.1981, 0.586], ["Lu", 0.2191, 0.9482, 0.8276], ["Lu", 0.4324, 0.7829, 0.75], ["O", 0.3449, 0.6269, 0.7268], ["Lu", 0.4285, 0.7124, 0.8512], ["O", 0.8648, 0.1279, 0.6366], ["Lu", 0.7136, 0.1833, 0.6715], ["Lu", 0.6022, 0.9826, 0.536], ["O", 0.463, 0.0811, 0.9136], ["O", 0.16, 0.9655, 0.6483]]}, "definitions": "The barrier for holes is the channel's valence edge less the insulator's, and that for electrons is the insulator's conduction edge less the channel's. By our own rule, the glass's valence edge passes over one filled level for every 20 anions, which in oxides usually puts it 0.2 to 0.7 eV under the highest, and with nitrogen can put it further. Its conduction edge passes over up to as many empty levels that are spread over fewer than ten atoms.", "run_times": ["r²SCAN and HSE06 on the channel's crystal in our DFT code (8 atoms): 91 s on 16 vCPUs (AMD EPYC).", "melt, quench and vibrations of the glass with PET-MAD, 6 runs (100 atoms): 776 to 1,995 s each on 4 vCPUs (AMD EPYC, Intel Xeon).", "r²SCAN relaxation of the glass in our DFT code, 6 runs (100 atoms): 135 to 831 s each on 16 vCPUs (AMD EPYC).", "levels of the glass in our DFT code, once with HSE06 and twice with dielectric-dependent PBE0, 6 runs (100 atoms): 531 to 915 s each on 16 vCPUs (AMD EPYC, Intel Xeon).", "melt and quench of the insulator on the channel with PET-MAD, 10 runs (240 atoms): 574 to 1,626 s each on 16 vCPUs (AMD EPYC, Intel Xeon).", "r²SCAN relaxation of the stack in our DFT code, 10 runs (240 atoms): 296 to 1,118 s each on 16 vCPUs (AMD EPYC, Intel Xeon)."]}